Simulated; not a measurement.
{"formula": "BaAgSF", "space_group": "P4/nmm", "property": "vacancy", "of": {"defect": "Ba vacancy", "charge": 0}, "method": {"name": "r²SCAN supercell, relaxed in a fixed cell", "program": "dft", "known_error": "In 25 pure metals the vacancy's energy was 0.3 eV from the measured one on average and up to 1.1 eV off, and five vacancies other than O's in compounds with a gap were 0.2 to 1.1 eV too low; no alloy or metallic compound was checked, and of magnetic compounds only two oxides, whose O vacancies were 0.3 and 0.9 eV too high."}, "notes": ["It is in a supercell of 64 atoms that repeats every 12.0 Å.", "In the compound the chemical potential of Ba is at most its element's, and wherever it is lower, the vacancy costs less by as much.", "Only the neutral defect was calculated, though in a crystal with a gap a charged one may cost less.", "The remaining notes are on the crystal's structure and ground state.", "r²SCAN puts Cu's and Ag's filled d levels too high, so such a compound's gap is typically 0.6 to 1.1 eV too narrow, and can close."], "caution": "Some of these results are doubtful; see the notes after them.", "structure": {"origin_choice": 2, "cell": {"a": 4.245, "c": 9.37}, "sites": [["Ag", "2a", 0.75, 0.25, 0], ["Ba", "2c", 0.25, 0.25, 0.3339], ["S", "2c", 0.25, 0.25, 0.8239], ["F", "2b", 0.75, 0.25, 0.5]], "relaxed_in": "r²SCAN", "starting_structure": "a calculated one from the Materials Project"}, "values": {"formation_energy_with_its_atom_put_in_its_element_eV": 7.31, "the_same_with_no_atom_moved_eV": 8.38, "element_as": "bcc Ba (space group Im-3m)", "change_of_net_moment_muB": 0.0}, "ground_state": {"method": "r²SCAN", "program": "dft", "energy_above_hull_meV_per_atom": 0, "magnetic_order": "none"}, "notes_on_the_results": {"notes": ["Relaxing moves the nearest atoms: 4 F by 0.26 Å outwards.", "The crystal's gap in r²SCAN is 1.90 eV, and the vacancy leaves 2.0 holes in the valence band or near it. Electrons or holes crowd the band of so small a cell, and an estimate of that, 0.04 eV, has been taken off the energy.", "Many real oxides, nitrides and halides trap a hole on one or two anions beside a cation's vacancy, and a functional without exact exchange tends to spread it. So such a vacancy's empty levels may lie much deeper in the gap, and nothing here shows that it is a shallow acceptor.", "A learned potential (PET-OMat) gave DFT its first guess, and found no other low minimum by pushing the atoms around this vacancy. Three further starting structures for DFT had a new bond between two of the vacancy's anions. Those gave no clearly lower form. Also relaxed: the same site from a starting structure with bonded anions, 1.02 eV higher (its largest move is S's 1.21 Å and its shortest new contact is S–S at 2.16 Å)."]}, "run_times": {"this_property": ["The learned potential PET-OMat, relaxations of a supercell with a vacancy (63 atoms, 1 defect position): 48 s on 16 vCPUs (AMD EPYC).", "r²SCAN relaxation in a fixed cell, 5 runs (9 k-points): from 21 s (64 atoms, 4 steps) to 1.7 min (63 atoms, 12 steps) on 16 vCPUs (AMD EPYC), summing to 4.4 min.", "r²SCAN single point, 9 runs (63 atoms): from 22 s (16 k-points) to 55 s (9 k-points, spin-polarised) on 16 vCPUs (AMD EPYC), summing to 5.8 min.", "r²SCAN single point, 3 runs: from 7 s (8 atoms, 72 k-points) to 50 s (63 atoms, 9 k-points) on 4 vCPUs (AMD EPYC), summing to 66 s.", "Together these used 3.0 vCPU-hours.", "Its runs, timed or not, include those on the perfect crystal, but not any shared ones behind its element's energy."]}}